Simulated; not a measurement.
{"formula": "Ti2Fe2CoIrAl2", "space_group": "P-4m2", "property": "Bader charges", "method": {"name": "r²SCAN, with Bader's analysis of the density", "program": "our DFT code", "known_error": "In our tests on over 100 crystals, our DFT code's and VASP's mean charges of an element differed by 0.01 e in the median, and by about 0.3 e at most, in perchlorates, where our DFT code's match a calculation with all the electrons."}, "notes": ["Sites are numbered by element in the order of the structure's list, and are given only where an element's atoms differ by 0.05 e or more.", "A Bader charge is not an oxidation state: in a salt it's usually smaller, and in an alloy it also counts how the atoms share the space.", "Our own script averages the atoms' charges, and gives any maximum of the density on a bond between two like atoms of a non-metal or metalloid to those atoms.", "The values leave out spin–orbit coupling.", "The remaining notes are on the crystal's structure and ground state.", "r²SCAN puts the magnetic metals Cr, Fe and Co too low in energy beside many of their compounds, so one that has been made can seem unstable, most of all where that element is among its competing phases.", "In an intermetallic compound, boride, carbide or silicide of a transition metal, the gap in r²SCAN can be too wide as well as too narrow."], "values": {"mean_charges_e": {"Ti": 1.43, "Fe": -1.02, "Co": -1.76, "Ir": -2.89, "Al": 1.91}, "charges_of_unlike_sites_e": {"Fe1": -1.19, "Fe2": -0.84}, "mean_basin_volumes_Å3": {"Ti": 8.8, "Fe": 15.1, "Co": 17.5, "Ir": 24.2, "Al": 5.5}}, "structure": {"cell": {"a": 4.141, "c": 5.865}, "sites": [["Ti", "2g", 0, 0.5, 0.2421], ["Fe", "1a", 0, 0, 0], ["Fe", "1c", 0.5, 0.5, 0.5], ["Co", "1b", 0.5, 0.5, 0], ["Ir", "1d", 0, 0, 0.5], ["Al", "2g", 0, 0.5, 0.7546]], "relaxed_in": "r²SCAN", "starting_structure": "a calculated one from the Open Quantum Materials Database"}, "ground_state": {"method": "r²SCAN", "program": "our DFT code", "energy_above_hull_meV_per_atom": 11, "magnetic_order": "none"}, "run_times": {"this_property": ["Our DFT code, r²SCAN single point with Bader charges (8 atoms, 392 k-points): 22 s on 4 vCPUs (AMD EPYC)."]}}